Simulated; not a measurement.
{"material": "AuGa on InP(110)", "family": "metallic compounds on III–V and II–VI semiconductors", "design": {"semiconductor": "InP", "face": "(110)", "contact": "AuGa"}, "name": "AuGa on InP(110)", "semiconductor": "InP", "semiconductor_face": "(110)", "contact": "AuGa", "contact_structure": "relaxed from COD 9008926", "contact_space_group": "Pnma", "spin": "none, so any magnetic order is left out", "terminating_element": null, "segregated_element": null, "method": "Periodic cells of alternating semiconductor and contact, each with two interfaces and its own orientation of the contact, which takes the strain. The learned potential PET-MAD chose each cell's endings and arrangement. Our DFT code then relaxed all but the semiconductor's middle in r²SCAN (PAW, 480 eV). A barrier joins r²SCAN's Fermi level to the bulk's HSE06 band edges through the electrostatic potential in that middle, with spin–orbit coupling in the valence edge. It and the interface energy are means of the cell's two interfaces. The interface energy is against the bulk semiconductor and the strained contact, whose strain energy is the learned potential's, at the chemical potentials given, which are in the middle of any range that is left free, and against the pure element for any added atoms. That with no reservoir has each cell at the potentials that favour it least, of those that the two crystals allow. A relaxation has settled once its forces are under 0.12 eV/Å and the next step promises under 0.03 eV, or once they are under 0.35 eV/Å and two steps have gained under 0.03 eV.", "check_against_measurements": {"summary": "This method failed its comparison with measurements on such contacts. Against 47 published barriers of cleanly laid contacts on III–V crystals, nearly all pure metals and two on an antimony-covered face, it was 0.30 eV off (root mean square), and 0.19 eV too low on average. The difference between two contacts on one crystal was 0.22 eV off, which is worse than the 0.17 eV of predicting none, though the difference between two semiconductors under one metal did beat that. These compounds, the ordered alloys and interface energies are unchecked. So these values are this method's, and aren't known to be a real contact's.", "properties": {}}, "notes": ["every interface is clean and at 0 K; the search lets the outer 3 to 4 Å of each crystal mix, which for a reactive metal can take up most or all of the contact, as that may be only 11 Å thick", "the search is short and can miss the lowest arrangement, and the barriers have no image lowering or band bending", "the k-mesh is shifted to leave out the zone's centre, so states at a band's very edge aren't sampled; a negative barrier means that the Fermi level lies in the band, and its size is rough", "VASP supplied the band edges' small steps from the k-mesh to the true extrema, and the spin–orbit shift"], "electron_barrier_eV": 0.45, "hole_barrier_eV": 0.88, "hse06_band_gap_eV": 1.34, "interface_energy_J_per_m2": 0.65, "interface_energy_with_no_reservoir_J_per_m2": 0.69, "values_are": "means over the cells", "cells_without_a_result": 0, "barrier_standard_error_eV": 0.08, "barrier_standard_error_is": "from the 0.14 eV by which such a contact's cells usually scatter", "chemical_potentials_against_the_elements_eV": {"In": -0.38, "P": -0.38, "Au": -0.22, "Ga": -0.22}, "cells": [{"contact_face": "(111)", "contact_strains_percent": [3.4, -6.0], "area_angstrom2": 49.3, "formula": "Au20Ga19In24P24", "electron_barrier_eV": 0.42, "hole_barrier_eV": 0.92, "interface_energy_J_per_m2": 0.59, "k_mesh": [4, 4, 1], "largest_force_eV_per_angstrom": 0.06, "relaxation_settled": true, "thickest_mixed_layer_angstrom": 0.0, "contact_atoms": 39, "contact_atoms_over_3.6_angstrom_from_the_semiconductors": 27, "structure_from_the_learned_potential": {"lattice_angstrom": [[4.174, 5.904, 0.0], [-4.174, 5.904, 0.0], [0.728, -4.876, 39.891]], "species": ["Au", "Au", "Ga", "Au", "Au", "Au", "Ga", "Ga", "In", "P", "In", "P", "P", "In", "P", "In", "In", "P", "In", "P", "In", "In", "P", "P", "In", "In", "P", "P", "In", "In", "P", "P", "In", "In", "P", "P", "In", "In", "P", "P", "In", "In", "P", "P", "P", "In", "In", "P", "In", "P", "In", "P", "P", "P", "In", "In", "Ga", "Ga", "Au", "Ga", "Au", "Au", "Ga", "Au", "Au", "Ga", "Au", "Ga", "Ga", "Au", "Ga", "Au", "Au", "Ga", "Au", "Ga", "Ga", "Au", "Ga", "Au", "Au", "Ga", "Au", "Ga", "Ga", "Au", "Ga"], "cartesian_positions_angstrom": [[-2.007, 5.862, -14.558], [0.001, 7.868, -14.976], [-0.065, 1.273, -14.702], [1.915, 5.858, -14.083], [-0.038, 3.847, -14.035], [0.036, 10.275, -13.59], [-1.981, 8.693, -13.395], [1.962, 8.627, -13.343], [0.003, 5.668, -11.756], [-1.998, 7.338, -11.456], [4.177, 5.972, -11.417], [2.013, 7.352, -11.363], [0.018, 4.408, -9.475], [-2.062, 8.844, -9.385], [0.003, 10.348, -9.37], [2.086, 8.883, -9.334], [0.009, 5.877, -7.35], [-2.071, 7.368, -7.299], [4.177, 5.92, -7.287], [2.084, 7.371, -7.283], [-2.087, 8.855, -5.218], [-2.087, 2.952, -5.218], [0.0, 10.331, -5.218], [0.0, 4.428, -5.218], [-4.174, 5.904, -3.131], [0.0, 5.904, -3.131], [-2.087, 7.38, -3.131], [2.087, 7.38, -3.131], [-2.087, 8.855, -1.044], [-2.087, 2.952, -1.044], [0.0, 10.331, -1.044], [0.0, 4.428, -1.044], [-4.174, 5.904, 1.044], [0.0, 5.904, 1.044], [-2.087, 7.38, 1.044], [2.087, 7.38, 1.044], [-2.087, 8.855, 3.131], [-2.087, 2.952, 3.131], [0.0, 10.331, 3.131], [0.0, 4.428, 3.131], [-4.174, 5.904, 5.218], [0.0, 5.904, 5.218], [-2.087, 7.38, 5.218], [2.087, 7.38, 5.218], [-0.012, 4.421, 7.29], [2.078, 8.85, 7.314], [-2.099, 8.862, 7.305], [-0.005, 10.327, 7.312], [-0.027, 5.929, 9.344], [2.078, 7.363, 9.406], [-4.181, 5.894, 9.406], [-2.11, 7.383, 9.397], [-0.055, 4.388, 11.355], [-0.008, 10.297, 11.48], [2.059, 8.75, 11.564], [-2.12, 8.808, 11.521], [0.169, 5.42, 13.445], [-0.145, 11.413, 13.566], [1.977, 7.202, 13.806], [-0.798, 7.896, 14.085], [0.715, 2.048, 13.854], [2.103, 4.406, 14.855], [-1.056, 3.437, 15.003], [-2.041, 5.786, 14.963], [0.592, 9.341, 15.636], [0.363, 0.779, 16.682], [0.387, 3.441, 17.186], [-0.481, 5.986, 17.016], [2.914, 3.241, 17.317], [2.085, 5.98, 17.278], [-2.049, 2.6, 17.588], [-3.724, 4.714, 18.533], [-2.122, 7.152, 18.749], [0.435, 3.318, 19.8], [0.448, 5.98, 19.734], [-0.487, 8.642, 20.148], [2.978, 5.774, 20.22], [-2.041, 2.49, 20.184], [-1.945, 5.125, 20.43], [0.484, 1.332, 21.511], [2.096, 3.892, 21.952], [0.358, 5.73, 22.416], [0.55, 8.356, 22.621], [3.68, 5.328, 23.36], [-1.105, 2.578, 23.153], [-2.1, 5.001, 23.005], [-1.81, 7.56, 23.37]]}, "structure_relaxed_in_r2scan": {"lattice_angstrom": [[4.174, 5.904, 0.0], [-4.174, 5.904, 0.0], [0.832, -4.687, 40.032]], "species": ["Au", "Au", "Ga", "Au", "Au", "Au", "Ga", "Ga", "In", "P", "In", "P", "P", "In", "P", "In", "In", "P", "In", "P", "In", "In", "P", "P", "In", "In", "P", "P", "In", "In", "P", "P", "In", "In", "P", "P", "In", "In", "P", "P", "In", "In", "P", "P", "P", "In", "In", "P", "In", "P", "In", "P", "P", "P", "In", "In", "Ga", "Ga", "Au", "Ga", "Au", "Au", "Ga", "Au", "Au", "Ga", "Au", "Ga", "Ga", "Au", "Ga", "Au", "Au", "Ga", "Au", "Ga", "Ga", "Au", "Ga", "Au", "Au", "Ga", "Au", "Ga", "Ga", "Au", "Ga"], "cartesian_positions_angstrom": [[-1.934, 5.874, -14.502], [0.03, 7.928, -15.127], [-0.078, 1.198, -14.66], [1.85, 5.851, -14.029], [-0.022, 3.807, -13.962], [0.017, 10.303, -13.584], [-1.93, 8.627, -13.447], [1.931, 8.636, -13.37], [-0.002, 5.658, -11.731], [-1.978, 7.348, -11.454], [4.178, 6.018, -11.416], [1.994, 7.374, -11.382], [0.021, 4.396, -9.458], [-2.045, 8.849, -9.379], [-0.001, 10.38, -9.369], [2.068, 8.894, -9.332], [0.008, 5.872, -7.349], [-2.068, 7.374, -7.298], [4.176, 5.927, -7.283], [2.077, 7.378, -7.286], [-2.087, 8.855, -5.218], [-2.087, 2.952, -5.218], [0.0, 10.331, -5.218], [0.0, 4.428, -5.218], [-4.174, 5.904, -3.131], [0.0, 5.904, -3.131], [-2.087, 7.38, -3.131], [2.087, 7.38, -3.131], [-2.087, 8.855, -1.044], [-2.087, 2.952, -1.044], [0.0, 10.331, -1.044], [0.0, 4.428, -1.044], [-4.174, 5.904, 1.044], [0.0, 5.904, 1.044], [-2.087, 7.38, 1.044], [2.087, 7.38, 1.044], [-2.087, 8.855, 3.131], [-2.087, 2.952, 3.131], [0.0, 10.331, 3.131], [0.0, 4.428, 3.131], [-4.174, 5.904, 5.218], [0.0, 5.904, 5.218], [-2.087, 7.38, 5.218], [2.087, 7.38, 5.218], [-0.019, 4.419, 7.274], [2.07, 8.854, 7.297], [-2.103, 8.858, 7.3], [-0.014, 10.33, 7.306], [-0.04, 5.925, 9.314], [2.061, 7.356, 9.366], [-4.197, 5.899, 9.39], [-2.122, 7.377, 9.38], [-0.064, 4.387, 11.32], [-0.024, 10.3, 11.458], [2.039, 8.764, 11.495], [-2.133, 8.825, 11.488], [0.208, 5.37, 13.416], [-0.151, 11.373, 13.56], [1.996, 7.193, 13.715], [-0.745, 7.822, 14.007], [0.781, 1.986, 13.812], [2.084, 4.345, 14.854], [-0.991, 3.382, 14.962], [-1.993, 5.738, 14.946], [0.602, 9.322, 15.555], [0.421, 0.743, 16.681], [0.374, 3.422, 17.158], [-0.548, 5.95, 17.139], [2.946, 3.311, 17.314], [2.073, 5.993, 17.245], [-2.107, 2.623, 17.555], [-3.735, 4.774, 18.596], [-2.128, 7.258, 18.858], [0.353, 3.41, 19.786], [0.461, 6.03, 19.81], [-0.533, 8.736, 20.301], [2.953, 5.718, 20.384], [-2.098, 2.479, 20.181], [-1.948, 5.132, 20.518], [0.512, 1.427, 21.497], [2.141, 3.895, 22.252], [0.382, 5.76, 22.552], [0.616, 8.346, 22.755], [3.729, 5.404, 23.578], [-1.042, 2.525, 23.242], [-2.093, 4.959, 23.109], [-1.778, 7.496, 23.508]]}}, {"contact_face": "(102)", "contact_strains_percent": [3.7, -5.3], "area_angstrom2": 98.6, "formula": "Au34Ga32In52P52", "electron_barrier_eV": 0.52, "hole_barrier_eV": 0.81, "interface_energy_J_per_m2": 0.59, "k_mesh": [4, 2, 1], "largest_force_eV_per_angstrom": 0.058, "relaxation_settled": true, "thickest_mixed_layer_angstrom": 0.0, "contact_atoms": 66, "contact_atoms_over_3.6_angstrom_from_the_semiconductors": 43, "structure_from_the_learned_potential": {"lattice_angstrom": [[4.174, 5.904, 0.0], [-12.523, 5.904, 0.0], [-0.336, -2.627, 39.849]], "species": ["Au", "Au", "Au", "Au", "Ga", "Ga", "Ga", "Ga", "Ga", "Au", "Au", "Ga", "Au", "Ga", "Ga", "Au", "Au", "Au", "P", "In", "P", "In", "P", "In", "P", "In", "P", "In", "In", "P", "P", "In", "In", "P", "P", "In", "P", "P", "In", "In", "P", "In", "In", "In", "In", "In", "P", "P", "P", "P", "In", "In", "In", "In", "P", "P", "P", "P", "In", "In", "In", "In", "P", "P", "P", "P", "In", "In", "In", "In", "P", "P", "P", "P", "In", "In", "In", "In", "P", "P", "P", "P", "In", "In", "In", "In", "P", "P", "P", "P", "In", "In", "P", "In", "In", "P", "P", "P", "P", "P", "P", "In", "In", "In", "In", "P", "In", "P", "In", "In", "In", "P", "P", "P", "P", "P", "P", "In", "P", "In", "In", "In", "Ga", "Ga", "Au", "Au", "Au", "Au", "Au", "Au", "Ga", "Ga", "Au", "Ga", "Ga", "Ga", "Ga", "Au", "Au", "Au", "Au", "Au", "Ga", "Ga", "Au", "Au", "Ga", "Ga", "Ga", "Ga", "Au", "Au", "Ga", "Ga", "Au", "Au", "Au", "Au", "Ga", "Ga", "Au", "Au", "Ga", "Ga", "Ga", "Ga", "Au", "Au", "Ga", "Ga"], "cartesian_positions_angstrom": [[-6.173, 9.815, -16.349], [-1.903, 3.258, -15.624], [0.5, 6.716, -15.39], [-7.54, 7.466, -15.291], [0.001, 1.613, -14.86], [-9.462, 5.734, -14.654], [2.109, 4.852, -14.576], [-6.405, 5.186, -14.71], [-4.339, 7.542, -14.639], [-7.882, 10.912, -14.139], [-10.1, 8.172, -13.897], [-1.394, 5.683, -14.101], [-3.822, 5.083, -14.11], [-3.115, 2.5, -13.469], [-6.576, 8.855, -13.292], [-4.115, 9.753, -13.402], [0.044, 3.774, -13.296], [-5.561, 3.242, -13.012], [-10.345, 7.42, -11.566], [-12.453, 5.936, -11.612], [-2.134, 1.468, -11.546], [-8.366, 5.788, -11.467], [-6.362, 7.408, -11.425], [-4.174, 6.039, -11.532], [-1.967, 7.404, -11.49], [0.045, 5.745, -11.379], [-8.352, 10.4, -9.462], [-10.381, 8.845, -9.444], [-2.126, 2.936, -9.437], [-4.162, 4.493, -9.456], [-8.334, 4.382, -9.339], [-6.293, 8.884, -9.349], [-6.217, 2.954, -9.38], [0.007, 4.337, -9.293], [-10.421, 7.388, -7.324], [4.176, 5.918, -7.322], [-2.097, 1.482, -7.322], [-6.265, 7.374, -7.293], [-8.349, 5.906, -7.292], [-4.163, 5.912, -7.312], [-2.068, 7.379, -7.296], [0.006, 5.901, -7.284], [-6.262, 8.855, -5.218], [-6.262, 2.952, -5.218], [-10.436, 8.855, -5.218], [-2.087, 2.952, -5.218], [-8.349, 4.428, -5.218], [-4.174, 4.428, -5.218], [-8.349, 10.331, -5.218], [0.0, 4.428, -5.218], [-8.349, 5.904, -3.131], [-4.174, 5.904, -3.131], [-12.524, 5.904, -3.131], [0.0, 5.904, -3.131], [-6.262, 7.38, -3.131], [-2.087, 7.38, -3.131], [-10.436, 7.38, -3.131], [-2.087, 1.476, -3.131], [-6.262, 8.855, -1.044], [-6.262, 2.952, -1.044], [-10.436, 8.855, -1.044], [-2.087, 2.952, -1.044], [-8.349, 4.428, -1.044], [-4.174, 4.428, -1.044], [-8.349, 10.331, -1.044], [0.0, 4.428, -1.044], [-8.349, 5.904, 1.044], [-4.174, 5.904, 1.044], [-12.524, 5.904, 1.044], [0.0, 5.904, 1.044], [-6.262, 7.38, 1.044], [-2.087, 7.38, 1.044], [-10.436, 7.38, 1.044], [-2.087, 1.476, 1.044], [-6.262, 8.855, 3.131], [-6.262, 2.952, 3.131], [-10.436, 8.855, 3.131], [-2.087, 2.952, 3.131], [-8.349, 4.428, 3.131], [-4.174, 4.428, 3.131], [-8.349, 10.331, 3.131], [0.0, 4.428, 3.131], [-8.349, 5.904, 5.218], [-4.174, 5.904, 5.218], [-12.524, 5.904, 5.218], [0.0, 5.904, 5.218], [-6.262, 7.38, 5.218], [-2.087, 7.38, 5.218], [-10.436, 7.38, 5.218], [-2.087, 1.476, 5.218], [-2.083, 2.954, 7.305], [-6.276, 8.867, 7.281], [-4.179, 4.416, 7.294], [-2.097, 8.856, 7.301], [-10.446, 8.862, 7.311], [-8.354, 10.342, 7.321], [-8.36, 4.426, 7.302], [-0.003, 4.442, 7.33], [-2.082, 1.469, 9.382], [-2.105, 7.362, 9.369], [-6.283, 7.355, 9.33], [-4.186, 5.886, 9.383], [-8.346, 11.816, 9.424], [-0.006, 5.905, 9.446], [-8.387, 5.91, 9.383], [-10.449, 7.415, 9.422], [-2.054, 2.932, 11.47], [-4.174, 4.36, 11.432], [-6.322, 8.845, 11.387], [-2.103, 8.822, 11.464], [2.061, 3.015, 11.514], [-8.388, 4.376, 11.44], [-8.36, 10.372, 11.545], [-0.016, 4.49, 11.59], [-6.275, 7.195, 13.332], [-2.063, 1.51, 13.604], [-2.14, 7.393, 13.553], [-8.475, 5.873, 13.492], [-10.47, 7.476, 13.613], [-4.123, 5.764, 13.558], [-8.31, 11.78, 13.73], [-0.038, 5.917, 13.78], [-2.086, 3.281, 15.224], [-6.228, 8.642, 15.113], [-2.652, 8.717, 15.493], [1.927, 2.814, 15.668], [-7.862, 10.406, 16.003], [-8.969, 4.638, 15.892], [-4.139, 4.59, 15.959], [-0.233, 4.73, 16.264], [2.334, 5.027, 16.965], [-8.832, 7.06, 16.551], [-2.725, 1.473, 16.98], [-1.129, 7.194, 16.935], [-4.033, 7.062, 16.987], [-6.538, 4.925, 16.966], [-0.202, 2.056, 17.235], [-6.498, 7.598, 17.412], [-8.946, 8.979, 18.341], [-10.871, 6.28, 17.953], [-2.418, 5.516, 18.425], [-4.437, 3.352, 18.484], [-0.252, 4.12, 19.012], [-2.876, 1.68, 19.639], [-4.583, 8.01, 19.5], [-6.81, 4.692, 19.535], [-7.227, 7.534, 19.94], [-9.335, 4.639, 19.217], [-10.112, 7.618, 20.122], [-7.882, 10.8, 19.804], [-0.238, 1.685, 20.049], [2.072, 5.138, 19.698], [-4.398, 5.454, 20.17], [-2.036, 7.958, 19.903], [-2.351, 3.806, 20.962], [-0.476, 6.061, 20.798], [-6.358, 9.546, 21.539], [-8.512, 5.958, 21.585], [-4.454, 7.88, 22.124], [-6.459, 4.515, 22.284], [3.963, 5.475, 22.302], [1.607, 2.197, 22.5], [1.387, 4.817, 22.231], [-0.963, 2.231, 22.608], [-1.552, 5.363, 23.141], [-3.699, 2.535, 22.934], [-4.083, 5.364, 22.81], [-1.976, 7.87, 22.635], [-8.491, 8.75, 22.99], [-10.309, 5.695, 23.394]]}, "structure_relaxed_in_r2scan": {"lattice_angstrom": [[4.174, 5.904, 0.0], [-12.523, 5.904, 0.0], [-0.405, -2.619, 39.972]], "species": ["Au", "Au", "Au", "Au", "Ga", "Ga", "Ga", "Ga", "Ga", "Au", "Au", "Ga", "Au", "Ga", "Ga", "Au", "Au", "Au", "P", "In", "P", "In", "P", "In", "P", "In", "P", "In", "In", "P", "P", "In", "In", "P", "P", "In", "P", "P", "In", "In", "P", "In", "In", "In", "In", "In", "P", "P", "P", "P", "In", "In", "In", "In", "P", "P", "P", "P", "In", "In", "In", "In", "P", "P", "P", "P", "In", "In", "In", "In", "P", "P", "P", "P", "In", "In", "In", "In", "P", "P", "P", "P", "In", "In", "In", "In", "P", "P", "P", "P", "In", "In", "P", "In", "In", "P", "P", "P", "P", "P", "P", "In", "In", "In", "In", "P", "In", "P", "In", "In", "In", "P", "P", "P", "P", "P", "P", "In", "P", "In", "In", "In", "Ga", "Ga", "Au", "Au", "Au", "Au", "Au", "Au", "Ga", "Ga", "Au", "Ga", "Ga", "Ga", "Ga", "Au", "Au", "Au", "Au", "Au", "Ga", "Ga", "Au", "Au", "Ga", "Ga", "Ga", "Ga", "Au", "Au", "Ga", "Ga", "Au", "Au", "Au", "Au", "Ga", "Ga", "Au", "Au", "Ga", "Ga", "Ga", "Ga", "Au", "Au", "Ga", "Ga"], "cartesian_positions_angstrom": [[-6.12, 9.788, -16.31], [-1.925, 3.266, -15.656], [0.493, 6.737, -15.463], [-7.569, 7.479, -15.346], [0.039, 1.622, -14.843], [-9.494, 5.783, -14.593], [2.086, 4.895, -14.579], [-6.358, 5.216, -14.75], [-4.062, 7.575, -14.649], [-7.89, 10.864, -14.133], [-10.085, 8.25, -13.884], [-1.35, 5.65, -14.118], [-3.817, 5.062, -14.084], [-3.15, 2.49, -13.478], [-6.557, 8.794, -13.323], [-4.149, 9.789, -13.437], [0.027, 3.739, -13.267], [-5.641, 3.189, -13.093], [-10.37, 7.42, -11.57], [-12.477, 5.923, -11.623], [-2.171, 1.443, -11.56], [-8.404, 5.783, -11.455], [-6.376, 7.383, -11.432], [-4.173, 6.052, -11.528], [-1.975, 7.417, -11.461], [-0.005, 5.714, -11.378], [-8.362, 10.4, -9.462], [-10.394, 8.847, -9.447], [-2.141, 2.919, -9.447], [-4.16, 4.496, -9.457], [-8.347, 4.375, -9.336], [-6.306, 8.876, -9.357], [-6.216, 2.972, -9.371], [-0.013, 4.327, -9.28], [-10.428, 7.391, -7.328], [4.169, 5.918, -7.322], [-2.106, 1.481, -7.323], [-6.27, 7.373, -7.297], [-8.359, 5.903, -7.295], [-4.162, 5.912, -7.316], [-2.072, 7.386, -7.297], [-0.001, 5.9, -7.281], [-6.262, 8.855, -5.218], [-6.262, 2.952, -5.218], [-10.436, 8.855, -5.218], [-2.087, 2.952, -5.218], [-8.349, 4.428, -5.218], [-4.174, 4.428, -5.218], [-8.349, 10.331, -5.218], [0.0, 4.428, -5.218], [-8.349, 5.904, -3.131], [-4.174, 5.904, -3.131], [-12.524, 5.904, -3.131], [0.0, 5.904, -3.131], [-6.262, 7.38, -3.131], [-2.087, 7.38, -3.131], [-10.436, 7.38, -3.131], [-2.087, 1.476, -3.131], [-6.262, 8.855, -1.044], [-6.262, 2.952, -1.044], [-10.436, 8.855, -1.044], [-2.087, 2.952, -1.044], [-8.349, 4.428, -1.044], [-4.174, 4.428, -1.044], [-8.349, 10.331, -1.044], [0.0, 4.428, -1.044], [-8.349, 5.904, 1.044], [-4.174, 5.904, 1.044], [-12.524, 5.904, 1.044], [0.0, 5.904, 1.044], [-6.262, 7.38, 1.044], [-2.087, 7.38, 1.044], [-10.436, 7.38, 1.044], [-2.087, 1.476, 1.044], [-6.262, 8.855, 3.131], [-6.262, 2.952, 3.131], [-10.436, 8.855, 3.131], [-2.087, 2.952, 3.131], [-8.349, 4.428, 3.131], [-4.174, 4.428, 3.131], [-8.349, 10.331, 3.131], [0.0, 4.428, 3.131], [-8.349, 5.904, 5.218], [-4.174, 5.904, 5.218], [-12.524, 5.904, 5.218], [0.0, 5.904, 5.218], [-6.262, 7.38, 5.218], [-2.087, 7.38, 5.218], [-10.436, 7.38, 5.218], [-2.087, 1.476, 5.218], [-2.082, 2.96, 7.296], [-6.266, 8.866, 7.282], [-4.177, 4.422, 7.296], [-2.093, 8.855, 7.305], [-10.437, 8.864, 7.304], [-8.346, 10.342, 7.309], [-8.353, 4.434, 7.309], [0.002, 4.444, 7.325], [-2.078, 1.47, 9.367], [-2.1, 7.375, 9.387], [-6.266, 7.368, 9.339], [-4.178, 5.892, 9.385], [-8.333, 11.823, 9.398], [-0.006, 5.911, 9.434], [-8.365, 5.916, 9.397], [-10.434, 7.416, 9.41], [-2.048, 2.931, 11.447], [-4.164, 4.369, 11.432], [-6.288, 8.866, 11.387], [-2.1, 8.84, 11.48], [2.082, 3.032, 11.481], [-8.364, 4.414, 11.475], [-8.337, 10.379, 11.499], [-0.011, 4.491, 11.566], [-6.227, 7.256, 13.362], [-2.043, 1.51, 13.583], [-2.126, 7.397, 13.58], [-8.414, 5.919, 13.539], [-10.447, 7.482, 13.569], [-4.107, 5.771, 13.554], [-8.283, 11.781, 13.673], [-0.017, 5.923, 13.752], [-2.074, 3.244, 15.212], [-6.16, 8.671, 15.177], [-2.658, 8.71, 15.522], [1.838, 2.929, 15.517], [-7.845, 10.434, 15.942], [-8.902, 4.71, 15.967], [-4.158, 4.533, 15.935], [-0.219, 4.716, 16.249], [2.369, 5.028, 16.959], [-8.945, 7.21, 16.479], [-2.708, 1.478, 17.048], [-1.143, 7.127, 16.848], [-4.07, 7.012, 16.98], [-6.506, 4.904, 17.018], [-0.135, 2.02, 17.203], [-6.536, 7.55, 17.42], [-8.826, 9.09, 18.336], [-10.86, 6.218, 17.942], [-2.399, 5.38, 18.289], [-4.56, 3.269, 18.43], [-0.27, 4.116, 19.054], [-2.886, 1.657, 19.656], [-4.673, 7.88, 19.618], [-6.778, 4.789, 19.607], [-7.331, 7.508, 19.933], [-9.289, 4.474, 19.015], [-10.166, 7.755, 20.054], [-7.842, 10.956, 19.912], [-0.275, 1.736, 20.176], [2.063, 5.037, 19.8], [-4.26, 5.344, 20.13], [-2.117, 7.934, 19.923], [-2.278, 3.77, 21.007], [-0.477, 6.106, 20.853], [-6.387, 9.496, 21.508], [-8.608, 5.903, 21.539], [-4.505, 7.785, 22.244], [-6.592, 4.519, 22.372], [4.005, 5.516, 22.446], [1.675, 2.188, 22.516], [1.422, 4.81, 22.34], [-0.934, 2.258, 22.777], [-1.592, 5.384, 23.149], [-3.726, 2.549, 23.024], [-4.139, 5.205, 22.828], [-2.014, 7.887, 22.717], [-8.464, 8.812, 23.114], [-10.266, 5.7, 23.479]]}}, {"contact_face": "(010)", "contact_strains_percent": [-1.4, -4.7], "area_angstrom2": 73.9, "formula": "Au28Ga26In36P36", "electron_barrier_eV": 0.42, "hole_barrier_eV": 0.92, "interface_energy_J_per_m2": 0.76, "k_mesh": [4, 2, 1], "largest_force_eV_per_angstrom": 0.047, "relaxation_settled": true, "thickest_mixed_layer_angstrom": 0.0, "contact_atoms": 54, "contact_atoms_over_3.6_angstrom_from_the_semiconductors": 40, "structure_from_the_learned_potential": {"lattice_angstrom": [[0.0, 5.904, 0.0], [-12.523, 0.0, 0.0], [0.034, -2.959, 38.812]], "species": ["Au", "Ga", "Ga", "Au", "Ga", "Au", "Ga", "Au", "Au", "Au", "Ga", "Ga", "Ga", "Au", "Au", "In", "P", "In", "P", "P", "In", "P", "In", "In", "In", "P", "P", "P", "In", "P", "P", "In", "In", "In", "In", "In", "P", "P", "P", "In", "In", "In", "P", "P", "P", "In", "In", "In", "P", "P", "P", "In", "In", "In", "P", "P", "P", "In", "In", "In", "P", "P", "P", "In", "In", "In", "P", "P", "P", "In", "In", "P", "In", "P", "P", "P", "In", "P", "In", "In", "P", "In", "P", "P", "In", "P", "In", "Au", "Au", "Ga", "Ga", "Ga", "Au", "Au", "Au", "Au", "Ga", "Ga", "Au", "Ga", "Ga", "Au", "Au", "Au", "Ga", "Ga", "Ga", "Ga", "Au", "Au", "Au", "Au", "Ga", "Ga", "Ga", "Ga", "Au", "Au", "Au", "Au", "Ga", "Ga", "Ga", "Ga", "Au", "Au"], "cartesian_positions_angstrom": [[-8.209, 5.809, -15.78], [-6.467, 3.846, -15.653], [-10.59, 0.945, -15.572], [-2.767, 2.765, -15.545], [-0.276, 3.658, -15.557], [-8.887, 2.845, -15.55], [-4.55, 0.915, -15.566], [-2.129, 5.673, -15.422], [-12.102, 5.551, -13.985], [-6.03, 5.749, -13.85], [-1.265, 1.662, -13.704], [-3.816, 4.203, -13.698], [-9.563, 4.648, -13.742], [-11.331, 2.706, -13.637], [-6.048, 2.804, -13.425], [-8.421, 0.022, -11.643], [-10.452, 1.67, -11.55], [-4.11, 5.816, -11.499], [-6.238, 1.424, -11.484], [-2.046, 1.435, -11.472], [-12.398, 0.05, -11.26], [-8.336, 4.498, -9.455], [-6.299, 2.955, -9.411], [-2.096, 2.962, -9.411], [-10.373, 2.974, -9.385], [-4.187, 4.4, -9.372], [0.022, 4.38, -9.316], [-2.09, 1.476, -7.317], [-8.336, 5.898, -7.312], [-6.264, 1.486, -7.307], [-10.414, 1.478, -7.305], [-4.183, 5.907, -7.302], [0.008, 0.022, -7.278], [-10.436, 2.952, -5.218], [-6.262, 2.952, -5.218], [-2.087, 2.952, -5.218], [0.0, 4.428, -5.218], [-8.349, 4.428, -5.218], [-4.174, 4.428, -5.218], [-8.349, 0.0, -3.131], [-4.174, 0.0, -3.131], [0.0, 0.0, -3.131], [-10.436, 1.476, -3.131], [-6.262, 1.476, -3.131], [-2.087, 1.476, -3.131], [-6.262, 2.952, -1.044], [-2.087, 2.952, -1.044], [-10.436, 2.952, -1.044], [-8.349, 4.428, -1.044], [-4.174, 4.428, -1.044], [0.0, 4.428, -1.044], [-4.174, 0.0, 1.044], [0.0, 0.0, 1.044], [-8.349, 0.0, 1.044], [-6.262, 1.476, 1.044], [-2.087, 1.476, 1.044], [-10.436, 1.476, 1.044], [-2.087, 2.952, 3.131], [-10.436, 2.952, 3.131], [-6.262, 2.952, 3.131], [-4.174, 4.428, 3.131], [0.0, 4.428, 3.131], [-8.349, 4.428, 3.131], [0.0, 0.0, 5.218], [-8.349, 0.0, 5.218], [-4.174, 0.0, 5.218], [-2.087, 1.476, 5.218], [-10.436, 1.476, 5.218], [-6.262, 1.476, 5.218], [-6.268, 2.973, 7.279], [-10.453, 2.95, 7.305], [-4.163, 4.426, 7.301], [-2.081, 2.945, 7.311], [-0.009, 4.435, 7.307], [-8.363, 4.427, 7.318], [-6.26, 1.424, 9.313], [-4.131, 0.02, 9.378], [-10.465, 1.446, 9.378], [-0.05, 5.896, 9.418], [-8.376, 5.908, 9.417], [-2.089, 1.534, 9.444], [-6.16, 2.991, 11.262], [-12.535, 4.357, 11.485], [-8.331, 4.38, 11.48], [-10.393, 2.858, 11.511], [-4.21, 4.612, 11.537], [-2.19, 2.959, 11.629], [-12.396, 5.748, 13.421], [-5.063, 5.648, 13.628], [-10.103, 1.154, 13.658], [-3.289, 1.683, 13.734], [-7.516, 4.6, 13.703], [-12.23, 2.793, 13.866], [-5.821, 2.592, 13.979], [-8.34, 2.715, 15.452], [-2.592, 5.784, 15.523], [-10.745, 3.834, 15.586], [-6.509, 0.7, 15.551], [-9.005, 5.723, 15.538], [-4.3, 3.887, 15.559], [-0.171, 0.893, 15.661], [-1.915, 2.854, 15.764], [-12.1, 2.703, 17.611], [-5.83, 2.65, 17.351], [-1.277, 4.695, 17.529], [-7.591, 4.584, 17.43], [-3.354, 1.631, 17.538], [-9.625, 1.706, 17.459], [-11.292, 5.634, 17.518], [-5.08, 5.592, 17.522], [-2.711, 5.733, 19.435], [-8.971, 5.733, 19.368], [-10.678, 3.754, 19.475], [-4.417, 3.756, 19.335], [-0.23, 0.834, 19.44], [-6.484, 0.837, 19.366], [-1.921, 2.788, 19.468], [-8.178, 2.789, 19.346], [-12.1, 2.647, 21.472], [-5.83, 2.702, 21.207], [-1.332, 4.578, 21.373], [-7.53, 4.695, 21.269], [-3.361, 1.714, 21.361], [-9.623, 1.634, 21.259], [-11.344, 5.59, 21.276], [-5.026, 5.636, 21.288]]}, "structure_relaxed_in_r2scan": {"lattice_angstrom": [[0.0, 5.904, 0.0], [-12.523, 0.0, 0.0], [0.049, -2.962, 38.791]], "species": ["Au", "Ga", "Ga", "Au", "Ga", "Au", "Ga", "Au", "Au", "Au", "Ga", "Ga", "Ga", "Au", "Au", "In", "P", "In", "P", "P", "In", "P", "In", "In", "In", "P", "P", "P", "In", "P", "P", "In", "In", "In", "In", "In", "P", "P", "P", "In", "In", "In", "P", "P", "P", "In", "In", "In", "P", "P", "P", "In", "In", "In", "P", "P", "P", "In", "In", "In", "P", "P", "P", "In", "In", "In", "P", "P", "P", "In", "In", "P", "In", "P", "P", "P", "In", "P", "In", "In", "P", "In", "P", "P", "In", "P", "In", "Au", "Au", "Ga", "Ga", "Ga", "Au", "Au", "Au", "Au", "Ga", "Ga", "Au", "Ga", "Ga", "Au", "Au", "Au", "Ga", "Ga", "Ga", "Ga", "Au", "Au", "Au", "Au", "Ga", "Ga", "Ga", "Ga", "Au", "Au", "Au", "Au", "Ga", "Ga", "Ga", "Ga", "Au", "Au"], "cartesian_positions_angstrom": [[-8.259, 5.82, -15.75], [-6.506, 3.842, -15.656], [-10.629, 0.971, -15.554], [-2.785, 2.759, -15.521], [-0.301, 3.643, -15.573], [-8.931, 2.888, -15.639], [-4.57, 0.902, -15.586], [-2.154, 5.668, -15.398], [-12.134, 5.532, -13.976], [-6.064, 5.714, -13.836], [-1.274, 1.638, -13.693], [-3.814, 4.183, -13.642], [-9.594, 4.645, -13.754], [-11.35, 2.706, -13.643], [-5.998, 2.733, -13.475], [-8.414, 0.022, -11.67], [-10.434, 1.67, -11.556], [-4.063, 5.813, -11.468], [-6.198, 1.401, -11.503], [-2.024, 1.453, -11.452], [-12.377, 0.064, -11.244], [-8.324, 4.504, -9.475], [-6.289, 2.954, -9.425], [-2.085, 2.968, -9.388], [-10.354, 2.967, -9.388], [-4.179, 4.399, -9.362], [0.038, 4.374, -9.316], [-2.085, 1.472, -7.31], [-8.328, 5.892, -7.321], [-6.263, 1.49, -7.317], [-10.407, 1.476, -7.308], [-4.182, 5.912, -7.298], [0.014, 0.022, -7.283], [-10.436, 2.952, -5.218], [-6.262, 2.952, -5.218], [-2.087, 2.952, -5.218], [0.0, 4.428, -5.218], [-8.349, 4.428, -5.218], [-4.174, 4.428, -5.218], [-8.349, 0.0, -3.131], [-4.174, 0.0, -3.131], [0.0, 0.0, -3.131], [-10.436, 1.476, -3.131], [-6.262, 1.476, -3.131], [-2.087, 1.476, -3.131], [-6.262, 2.952, -1.044], [-2.087, 2.952, -1.044], [-10.436, 2.952, -1.044], [-8.349, 4.428, -1.044], [-4.174, 4.428, -1.044], [0.0, 4.428, -1.044], [-4.174, 0.0, 1.044], [0.0, 0.0, 1.044], [-8.349, 0.0, 1.044], [-6.262, 1.476, 1.044], [-2.087, 1.476, 1.044], [-10.436, 1.476, 1.044], [-2.087, 2.952, 3.131], [-10.436, 2.952, 3.131], [-6.262, 2.952, 3.131], [-4.174, 4.428, 3.131], [0.0, 4.428, 3.131], [-8.349, 4.428, 3.131], [0.0, 0.0, 5.218], [-8.349, 0.0, 5.218], [-4.174, 0.0, 5.218], [-2.087, 1.476, 5.218], [-10.436, 1.476, 5.218], [-6.262, 1.476, 5.218], [-6.255, 2.972, 7.284], [-10.448, 2.958, 7.3], [-4.151, 4.423, 7.305], [-2.069, 2.94, 7.32], [-0.004, 4.44, 7.316], [-8.353, 4.423, 7.311], [-6.233, 1.417, 9.316], [-4.101, 0.011, 9.383], [-10.447, 1.447, 9.366], [-0.032, 5.901, 9.424], [-8.356, 5.913, 9.394], [-2.07, 1.544, 9.467], [-6.123, 3.01, 11.244], [-12.475, 4.339, 11.495], [-8.293, 4.399, 11.461], [-10.33, 2.852, 11.482], [-4.178, 4.616, 11.549], [-2.162, 2.964, 11.658], [-12.301, 5.684, 13.456], [-5.072, 5.648, 13.643], [-10.082, 1.167, 13.626], [-3.307, 1.681, 13.75], [-7.518, 4.581, 13.696], [-12.273, 2.77, 13.851], [-5.844, 2.576, 13.974], [-8.366, 2.71, 15.422], [-2.633, 5.829, 15.629], [-10.774, 3.832, 15.605], [-6.526, 0.688, 15.58], [-9.013, 5.712, 15.519], [-4.33, 3.911, 15.548], [-0.205, 0.883, 15.66], [-1.956, 2.858, 15.744], [-12.133, 2.705, 17.601], [-5.822, 2.634, 17.326], [-1.277, 4.685, 17.55], [-7.58, 4.571, 17.417], [-3.372, 1.653, 17.572], [-9.649, 1.725, 17.435], [-11.309, 5.648, 17.518], [-5.092, 5.583, 17.55], [-2.711, 5.748, 19.444], [-8.973, 5.746, 19.346], [-10.676, 3.742, 19.458], [-4.411, 3.747, 19.34], [-0.243, 0.852, 19.429], [-6.503, 0.852, 19.366], [-1.922, 2.8, 19.471], [-8.179, 2.802, 19.325], [-12.087, 2.63, 21.476], [-5.863, 2.705, 21.199], [-1.314, 4.567, 21.371], [-7.527, 4.687, 21.238], [-3.381, 1.728, 21.369], [-9.634, 1.654, 21.216], [-11.349, 5.581, 21.241], [-5.038, 5.65, 21.273]]}}], "run_times": ["structure search with the learned potential PET-MAD, 4 runs (87 to 171 atoms): 640 to 1,215 s each on 16 vCPUs (AMD EPYC, Intel Xeon).", "r²SCAN relaxation in our DFT code, 3 runs (87 to 170 atoms): 108 to 348 s each on 16 vCPUs (AMD EPYC).", "r²SCAN single point in our DFT code (87 atoms): 212 s on 16 vCPUs (AMD EPYC).", "r²SCAN single point in our DFT code (170 atoms): 90 s on 60 vCPUs (AMD EPYC).", "r²SCAN single point in our DFT code (126 atoms): 124 s on 16 vCPUs (AMD EPYC)."]}